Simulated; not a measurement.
{"formula": "BaPbSi2O6", "space_group": "Cmcm", "property": "lattice thermal conductivity", "of": {"temperature_K": 300}, "method": {"name": "the phonons' Boltzmann equation with three-phonon, four-phonon and isotope scattering, and wave-like tunnelling between branches, on forces from r²SCAN", "program": "The DFT code, phono3py 4.13 and FourPhonon 1.3, with our own scripts for the force constants", "known_error": "In our tests near 300 K, some in PBEsol, crystals that were too anharmonic for this method or had imaginary modes came out at 0.3 to 4 times the measured value."}, "notes": ["An element's sites are numbered in the order in which the structure lists them.", "Wavevectors q are in the reciprocal axes of the conventional cell.", "The vibrations are calculated without spin–orbit coupling, which can shift them with such heavy atoms.", "The remaining notes are on the crystal's structure and ground state.", "The gap in r²SCAN is typically 20 to 30% too narrow, by our tests.", "With spin–orbit coupling a gap in r²SCAN is usually too narrow, so it needn't be nearer the real one than the gap without."], "caution": "Some of these results are doubtful; see the notes after them.", "values": {"conductivity_W_per_m_K": null}, "structure": {"cell": {"a": 5.527, "b": 15.481, "c": 7.326}, "sites": [["Ba", "4c", 0, 0.281, 0.25], ["Pb", "4c", 0, 0.5743, 0.25], ["Si", "8f", 0, 0.1043, 0.5298], ["O", "4a", 0, 0, 0], ["O", "4c", 0, 0.876, 0.25], ["O", "16h", 0.2422, 0.1476, 0.0504]], "relaxed_in": "r²SCAN", "starting_structure": "a measured one from the Crystallography Open Database"}, "ground_state": {"method": "r²SCAN", "program": "dft", "energy_above_hull_meV_per_atom": 0, "magnetic_order": "none"}, "notes_on_the_results": {"notes": ["The conductivity isn't settled, since at 300 K the calculated widths of its phonons are on average 18.4% of their frequencies, counting none as over 100%, and we trust this perturbation theory only up to 8%. Without four-phonon scattering, whose calculated rates are unsure once they are so high, the mean width would be 10.4%. The fitted force constants give no imaginary phonon.", "The solution itself came to 1.11 W/(m K), as a mean over directions. That and the figures below may be far off, and count as no values. In our tests, crystals that were too anharmonic mostly came out at 0.4 to 0.9 times their measured conductivities, but CuI at 4 times. The force constants were fitted to the forces in 70 randomly displaced supercells, with Born charges found by perturbation theory with r²SCAN.", "By direction, the solution came to 0.96 W/(m K) along a, 0.74 along b and 1.63 along c.", "The heat capacity is 1.88 MJ/(m³ K). In displacements as large as classical thermal motion's, the cubic forces are 13% of the harmonic ones. The strongest bonds set that figure, which says little of a loosely held atom. Over all the modes, most of which carry little heat, the phonons' widths are on average 18.4% of their frequencies, and would be 10.4% without four-phonon scattering. Four-phonon collisions make 31% of the scattering of those that carry the heat.", "Half of the heat is carried by phonons below 163 cm⁻¹, and nine tenths below 653, in a spectrum that reaches 1160 and whose widest gap runs from 755 to 867. Half is carried by free paths of over 1.2 nm, in modes that hold 6.0% of the heat capacity. Half is carried by phonons that are faster than 2.3 km/s, and half by those that live longer than 0.54 ps. These medians follow whichever modes still carry the heat, so more scattering can raise them. Those figures are of the mean over directions. In the worst one, half of the heat is carried by modes that hold 0.20% of the heat capacity, and the carriers' velocities have a median component that way of 1.9 km/s, and their lifetimes a median of 2.5 ps. In the best, those are 5.5%, 2.2 km/s and 0.46 ps.", "By frequency, in steps of 100 cm⁻¹ from zero, the shares of the heat are 44, 10, 8, 9, 11, 6, 6 and 2%, with 4% above 800. By branch, counted from the lowest at each wavevector, the first 6 carry 9, 17, 8, 1, 2 and 2%, and the other 54 together 62%.", "These are the 8 modes with the largest shares of the heat on this mesh of 378 wavevectors, each with its number of equivalent wavevectors, its frequency, speed and lifetime, and their joint share: branch 2 at q = (0, 1/3, 0), ×2, 18 cm⁻¹, 2.5 km/s, 17 ps, 2.6%; branch 2 at q = (1/9, 1/3, 0), ×4, 30 cm⁻¹, 2.9 km/s, 7.8 ps, 2.5%; branch 2 at q = (1/9, 0, 0), ×2, 16 cm⁻¹, 2.3 km/s, 19 ps, 2.3%; branch 3 at q = (1/9, 0, 0), ×2, 35 cm⁻¹, 4.9 km/s, 3.7 ps, 2.0%; branch 2 at q = (1/9, 1/3, 1/7), ×8, 33 cm⁻¹, 2.6 km/s, 3.6 ps, 1.8%; branch 2 at q = (1/9, 2/3, 0), ×4, 39 cm⁻¹, 3.3 km/s, 4.5 ps, 1.5%; branch 3 at q = (0, 0, 1/7), ×2, 37 cm⁻¹, 5.3 km/s, 2.4 ps, 1.5%; branch 1 at q = (0, 1/3, 1/7), ×4, 20 cm⁻¹, 2.2 km/s, 7.4 ps, 1.4%. The modes nearest Γ also stand for the longer waves that the mesh misses, so their shares, and those of the lowest frequencies, depend on the mesh. The four-phonon rates are sampled at random, so the lifetime and share of a mode that is scattered mostly that way can be far off.", "It would be 45% higher without four-phonon scattering, the same with one isotope of each element, and 1% lower by relaxation times, which treat every collision as resisting the flow. Tunnelling between modes gives 48% of it, or 0.54 W/(m K), which is left out of the shares of the heat above. Our own correction for the longest sound waves, which phono3py's mesh samples poorly, gives 4% of the conductivity. In grains of 100 nm, whose walls scatter every phonon, it is 1.08 W/(m K), or 97% as much. That includes 0.54 W/(m K) of tunnelling, which was calculated again with the walls' scattering added to the modes' widths. Of the heat in those grains, tunnelling aside, half is carried below 189 cm⁻¹ and nine tenths below 655, and the lowest three branches carry 30%. With tunnelling, the conductivity within such a grain is 0.93 W/(m K) along a, 0.70 along b and 1.61 along c. Tunnelling isn't calculated again for the mean values without four-phonon scattering and with one isotope of each element, but is held at 0.54 W/(m K).", "By the fitted force constants, the lowest optical mode at Γ is 52 cm⁻¹, with 85% of its kinetic energy on O (42% on O1 and 40% on O2); and the lowest mode of the waves that double the cell, at q = (1/2, 1/2, 1/2), is 19 cm⁻¹, with 50% of its kinetic energy on Pb and 43% on O (22% on O2 and 20% on O3). Under 40 cm⁻¹ the fit can be off by tens of cm⁻¹, and can hide a weak instability. A mode can be low because its atoms are heavy, so these shares needn't show which atom is held most loosely.", "At 300 K its phonons are strongly damped. Heat then also shifts their frequencies, which is left out, and can change the value by a third or more. The widths and the four-phonon share may be too high, and the conductivity too low, since the crystal has stiff bonds, with phonons up to 1160 cm⁻¹, and where such bonds swing, as in a molecular ion, this method can overstate four-phonon scattering.", "In its harmonic spectrum, by frozen waves, a mode at Γ or on the zone's boundary is too soft, beside the calculation's noise, to be sure of its frequency or that it's real."]}, "run_times": {"this_property": ["Drawing of randomly displaced supercells: 2 s on 4 vCPUs (Intel Xeon).", "r²SCAN single point, 70 runs: from 9 s (100 atoms, 2 k-points) to 27 s (100 atoms, 2×2×2 k-mesh) on 16 vCPUs, summing to 18 min.", "r²SCAN single point, 4 runs (60 atoms, 4 k-points): 20 to 24 s each on 4 vCPUs (AMD EPYC), summing to 88 s.", "r²SCAN DFPT permittivity and Born charges with their ground state (20 atoms, 36 k-points, further k-points of its own for the field's response): 14 s on 16 vCPUs (AMD EPYC).", "phono3py and FourPhonon, phonon Boltzmann transport with three-phonon scattering and randomly sampled four-phonon processes, after a fit of force constants to given forces (20 atoms, 378 three-phonon q-points): 3.7 min on 16 vCPUs (AMD EPYC).", "Together these used 5.8 vCPU-hours."]}}